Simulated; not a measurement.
{"material": "NbRh", "space_group": "P4/mmm (123)", "method": "Plane-wave PAW DFT in our DFT code, on a perfect, fully ordered crystal, which may really be disordered, or stable only at another pressure or temperature. The main method, r²SCAN, relaxed it at 0 K within its space group, and searched its primitive cell for a lower electronic or magnetic state. Its Fermi surface is in r²SCAN, PBEsol, LAK (the meta-GGA of Lebeda, Aschebrock and Kümmel), HSE06 and r²SCAN with spin–orbit coupling, all from that structure and any moments, with no further search. Spin–orbit coupling is left out unless it's named. The interpolated bands were cut into sheets at a row of energies, for a thermal mean at 295 K, and Chambers's formula was summed over the electrons' semiclassical orbits on them, without magnetic breakdown. Except in any section on phonons, the scattering isn't calculated. Every state is assumed to have either the same mean free path λ or the same relaxation time, whose size then cancels from the weak-field Hall coefficient.", "definitions": "The Hall tensor R is that of E = (R B) × J, and is negative for electrons. Its mean is a third of its trace. The Hall density is 1/|eR|, from that mean, and counts the carriers only for a single round pocket. ρλ is the resistivity times an equal path, and its mean is that of the mean conductivity. The Hall mobility is the size of the mean R over the mean resistivity, so in an anisotropic metal it mixes directions. It's left out where the anisotropy is extreme, or puts it above the mobility for every choice of axes. The ballistic conductance is per area of the named plane. x lies along a, y in the plane of a and b, and z at right angles to both.", "tests": "Our tests, as shares of a Hall tensor's largest component (or of 0.5e-10 m³/C, if that is more), for assumed scattering: in the main method, finer meshes and sheets moved about 4,000 metals' tensors at 0 K by a median 0.3%, about one in 100 by over 10%, and the worst by 56%. Our own sum over the triangles stands in for the orbits where the usual sheets failed, where ρλ differs over tenfold between directions, or where the tensors at 0 and 295 K lie very far apart. In PBEsol, VASP with BoltzTraP2 repeated 131 cells of up to 8 atoms within a median 2.5% for equal paths and 5% for equal times, though a tenth were over about 20% off, and the worst 73%. The finer settings moved the mean transverse magnetoresistance at 100 T nm by a median 0.3% of itself and up to 20%, where it's over 0.001%. HSE06's k-mesh is twice as coarse as the others', and neither it nor the phonons' meshes were tested.", "lab_check": "Our Hall coefficients missed their lab check, which was fixed beforehand for equal paths. In 15 nonmagnetic compounds at room temperature, two of them silicides and none an aluminide, the main method's differed from the measured ones by a median 59%, with one sign wrong, and 5 of 14 elements' signs were wrong too. For equal times the compounds' differed by 57%, with no sign wrong. With the phonons' own scattering they differed by 39%, with no sign wrong, in the 14 that gave a value. Most of the measurements are of films or were read off figures, and three doubtful ones were left out. Other studies of three of our worst misses, which we looked for only afterwards, differ from those used by up to tenfold and lie nearer to ours, so these figures may overstate our errors up to twofold.", "series": ["The Nb–Rh system: Hall coefficients", "Crystals in P4/mmm with 1 Nb and 1 X in the primitive cell: Hall coefficients"], "doubts": ["Some of these results are doubtful; see the notes after them."], "with_the_phonons'_scattering": {"method": "The linearised Boltzmann equation was solved at 295 K, at each functional's own 0 K lattice and without spin–orbit coupling, with harmonic phonons and their couplings from density-functional perturbation theory. It leaves out thermal expansion, anharmonicity, defects and all other scattering. The mean free path is ρλ over the resistivity, averaged over three axes.", "no_result": {"r²SCAN": "Its harmonic phonons have imaginary modes, of up to 6.9i meV, beside which the scattering has no converged value.", "PBEsol": "Its harmonic phonons have imaginary modes, of up to 2.1i meV, beside which the scattering has no converged value.", "RPBE": "Its harmonic phonons have imaginary modes, of up to 3.7i meV, beside which the scattering has no converged value."}}, "Hall_coefficient_at_295_K_for_assumed_scattering_1e-10_m3_C": {"r²SCAN": {"equal_mean_free_paths": {"field along a": 0.843, "field along c": 0.501, "mean": 0.729}, "equal_relaxation_times": {"field along a": 1.42, "field along c": 0.995, "mean": 1.28}}, "PBEsol": {"equal_mean_free_paths": {"field along a": 0.822, "field along c": 0.452, "mean": 0.699}, "equal_relaxation_times": {"field along a": 1.42, "field along c": 0.954, "mean": 1.27}}, "LAK": {"equal_mean_free_paths": {"field along a": 0.868, "field along c": 0.467, "mean": 0.734}, "equal_relaxation_times": {"field along a": 1.41, "field along c": 0.978, "mean": 1.27}}, "HSE06": {"equal_mean_free_paths": {"field along a": 0.873, "field along c": 0.522, "mean": 0.756}, "equal_relaxation_times": {"field along a": 1.38, "field along c": 1.0, "mean": 1.25}}, "r²SCAN with spin–orbit coupling": {"equal_mean_free_paths": {"field along a": 0.846, "field along c": 0.489, "mean": 0.727}, "equal_relaxation_times": {"field along a": 1.42, "field along c": 0.976, "mean": 1.27}}}, "its_mean_for_equal_paths": {"sign": "All 5 methods with a value have it positive, though they share that assumption.", "range_across_methods_1e-10_m3_C": 0.057, "as_percent_of_their_mean_size": 7.8}, "from_that_mean": {"r²SCAN": {"sign": "as of holes", "Hall_density_1e22_per_cm3": 8.57, "Hall_density_per_atom": 1.34, "Hall_mobility_for_each_nm_of_path_cm2_V_s": 1.25}, "PBEsol": {"sign": "as of holes", "Hall_density_1e22_per_cm3": 8.93, "Hall_density_per_atom": 1.4, "Hall_mobility_for_each_nm_of_path_cm2_V_s": 1.21}, "LAK": {"sign": "as of holes", "Hall_density_1e22_per_cm3": 8.5, "Hall_density_per_atom": 1.33, "Hall_mobility_for_each_nm_of_path_cm2_V_s": 1.26}, "HSE06": {"sign": "as of holes", "Hall_density_1e22_per_cm3": 8.26, "Hall_density_per_atom": 1.29, "Hall_mobility_for_each_nm_of_path_cm2_V_s": 1.29}, "r²SCAN with spin–orbit coupling": {"sign": "as of holes", "Hall_density_1e22_per_cm3": 8.59, "Hall_density_per_atom": 1.34, "Hall_mobility_for_each_nm_of_path_cm2_V_s": 1.25}}, "by_band_in_r²SCAN_for_equal_paths": {"about": "The bands near the Fermi level, upwards in energy, but for those with next to no part. Two that a screw axis sticks together on a face of the zone count as one.", "bands": [{"percent_of_the_conductivity": 3.9, "part_of_the_mean_Hall_coefficient_1e-10_m3_C": 0.129}, {"percent_of_the_conductivity": 11.6, "part_of_the_mean_Hall_coefficient_1e-10_m3_C": 0.276}, {"percent_of_the_conductivity": 36.9, "part_of_the_mean_Hall_coefficient_1e-10_m3_C": 0.591}, {"percent_of_the_conductivity": 47.6, "part_of_the_mean_Hall_coefficient_1e-10_m3_C": -0.267}]}, "magnetoresistance": {"about": "The rise of the resistivity in a field, in % and to no finer than 0.001, for equal paths. It depends only on the field times the path. A mean is over fields and currents along x, y and z. These values have no lab check.", "transverse_mean": {"r²SCAN": {"100 T nm": 0.42, "1000 T nm": 13.0}, "PBEsol": {"100 T nm": 0.46, "1000 T nm": 14.0}, "LAK": {"100 T nm": 0.39, "1000 T nm": 13.0}, "HSE06": {"100 T nm": 0.37, "1000 T nm": 13.0}, "r²SCAN with spin–orbit coupling": {"100 T nm": 0.39, "1000 T nm": 13.0}}, "longitudinal_mean": {"r²SCAN": {"100 T nm": 0.16, "1000 T nm": 5.8}, "PBEsol": {"100 T nm": 0.17, "1000 T nm": 6.1}, "LAK": {"100 T nm": 0.15, "1000 T nm": 5.5}, "HSE06": {"100 T nm": 0.14, "1000 T nm": 5.4}, "r²SCAN with spin–orbit coupling": {"100 T nm": 0.14, "1000 T nm": 5.7}}, "in_r²SCAN_at_100_T_nm": {"field along x": {"current along x": 0.17, "current along y": 0.52, "current along z": 0.2}, "field along y": {"current along x": 0.52, "current along y": 0.17, "current along z": 0.2}, "field along z": {"current along x": 0.53, "current along y": 0.53, "current along z": 0.12}}}, "Fermi_surface": {"r²SCAN": {"rho_lambda_1e-16_ohm_m2": {"along a": 5.86, "along c": 5.73, "mean": 5.82}, "mean_speed_1e5_m_s": 7.01, "ballistic_conductance_1e15_S_m2": {"(001)": 1.17, "(100)": 1.18, "(110)": 1.28, "(101)": 1.31, "(111)": 1.33}}, "PBEsol": {"rho_lambda_1e-16_ohm_m2": {"along a": 5.82, "along c": 5.71, "mean": 5.78}, "mean_speed_1e5_m_s": 6.71, "ballistic_conductance_1e15_S_m2": {"(001)": 1.18, "(100)": 1.2, "(110)": 1.29, "(101)": 1.32, "(111)": 1.34}}, "LAK": {"rho_lambda_1e-16_ohm_m2": {"along a": 5.86, "along c": 5.75, "mean": 5.82}, "mean_speed_1e5_m_s": 7.04, "ballistic_conductance_1e15_S_m2": {"(001)": 1.16, "(100)": 1.18, "(110)": 1.27, "(101)": 1.31, "(111)": 1.33}}, "HSE06": {"rho_lambda_1e-16_ohm_m2": {"along a": 5.95, "along c": 5.75, "mean": 5.88}, "mean_speed_1e5_m_s": 8.0, "ballistic_conductance_1e15_S_m2": {"(001)": 1.16, "(100)": 1.17, "(110)": 1.26, "(101)": 1.3, "(111)": 1.32}}, "r²SCAN with spin–orbit coupling": {"rho_lambda_1e-16_ohm_m2": {"along a": 5.88, "along c": 5.75, "mean": 5.84}, "mean_speed_1e5_m_s": 6.96, "ballistic_conductance_1e15_S_m2": {"(001)": 1.16, "(100)": 1.18, "(110)": 1.27, "(101)": 1.3, "(111)": 1.33}}}, "at_0_K": {"Hall_coefficient_1e-10_m3_C": {"r²SCAN": {"equal_mean_free_paths": {"field along a": 0.834, "field along c": 0.544, "mean": 0.737}, "equal_relaxation_times": {"field along a": 1.42, "field along c": 1.01, "mean": 1.28}}}, "largest_change_of_a_component_with_finer_meshes_and_sheets_in_r²SCAN": {"equal_mean_free_paths": {"1e-10_m3_C": 0.0, "percent_of_the_largest_component": 0.0}, "equal_relaxation_times": {"1e-10_m3_C": 0.001, "percent_of_the_largest_component": 0.1}}}, "copper_calculated_likewise": {"Hall_coefficient_at_295_K_1e-10_m3_C": {"with_the_phonons'_scattering": {"r²SCAN": -0.399, "PBEsol": -0.389, "RPBE": -0.477}, "equal_mean_free_paths": {"r²SCAN": -0.357, "PBEsol": -0.358, "LAK": -0.35, "HSE06": -0.375}, "equal_relaxation_times": {"r²SCAN": -0.452, "PBEsol": -0.453, "LAK": -0.444, "HSE06": -0.472}}, "transverse_magnetoresistance_at_100_T_nm_percent": {"r²SCAN": 0.027, "PBEsol": 0.027, "LAK": 0.027, "HSE06": 0.028}}, "structure_in_r²SCAN": {"conventional_cell": {"lengths_A": [2.8501, 2.8501, 3.8488], "angles_deg": [90.0, 90.0, 90.0]}, "primitive_vectors_A": [[2.8501, 0.0, 0.0], [0.0, 2.8501, 0.0], [0.0, 0.0, 3.8488]], "fractional_sites": [["Nb", 0.0, 0.0, 0.0], ["Rh", 0.5, 0.5, 0.5]]}, "notes_on_the_results": {"doubts": ["In HSE06 the program warned of a possible lower state, with a gap or unpaired spins, though true metals can get that warning too. None was searched for.", "Its lattice has imaginary harmonic phonons at 295 K in r²SCAN, PBEsol and RPBE, of up to 6.9i meV. Whether the real crystal keeps this structure wasn't calculated. In r²SCAN, PBEsol and RPBE the program warned that its phonons hadn't converged with their meshes."]}, "run_times": ["r²SCAN relaxation of the crystal, with a search for lower electronic states, in our DFT code (2 atoms): 49 s on 32 vCPUs (AMD EPYC 9755).", "r²SCAN Fermi sheets at 295 K, with their orbits in a magnetic field, in our DFT code (2 atoms): 186 s on 16 vCPUs (AMD EPYC 9755).", "r²SCAN Fermi sheets at 0 K, with their orbits in a magnetic field, in our DFT code, 2 runs (2 atoms): 25 to 26 s each on 16 vCPUs (AMD EPYC, Intel Xeon).", "PBEsol Fermi sheets at 295 K, with their orbits in a magnetic field, in our DFT code (2 atoms): 67 s on 16 vCPUs (Intel Xeon).", "LAK Fermi sheets at 295 K, with their orbits in a magnetic field, in our DFT code (2 atoms): 187 s on 16 vCPUs (Intel Xeon).", "HSE06 Fermi sheets at 295 K, with their orbits in a magnetic field, in our DFT code (2 atoms): 60 s on 16 vCPUs (AMD EPYC).", "r²SCAN with spin–orbit coupling Fermi sheets at 295 K, with their orbits in a magnetic field, in our DFT code (2 atoms): 62 s on 16 vCPUs (AMD EPYC).", "r²SCAN phonons and their Hall coefficient, in our DFT code (2 atoms): 221 s on 32 vCPUs (Intel Xeon).", "PBEsol relaxation of the crystal, with a search for lower electronic states, in our DFT code (2 atoms): 43 s on 32 vCPUs (Intel Xeon).", "PBEsol phonons and their Hall coefficient, in our DFT code (2 atoms): 459 s on 32 vCPUs (Intel Xeon).", "RPBE relaxation of the crystal, with a search for lower electronic states, in our DFT code (2 atoms): 37 s on 32 vCPUs (Intel Xeon).", "RPBE phonons and their Hall coefficient, in our DFT code (2 atoms): 648 s on 32 vCPUs (Intel Xeon)."]}